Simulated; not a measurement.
{"series": "XPS shifts: pairs of H in oxygen vacancies in amorphous In–Ga–Zn oxide (In:Ga:Zn = 3:1:1)", "what_changes": "the site", "about": "These values are gathered from the members' own records, and the series may have further members that aren't given here. A pair of members is compared in the methods that have both. The methods disagree on it if two put it in opposite orders, each by more than any stated margin, and it's otherwise too close to tell if one is within that margin. Signs are counted likewise. A percentage is null where the mean size is within the margin. Agreement between methods doesn't show that they're right.", "quantities": [{"quantity": "the change from the perfect film in the mean initial-state shift of the O within 4 Å of the defect at charge 0, in eV", "methods_and_checks": ["Plane-wave PAW DFT in VASP 6.6.1, with the potentials In_d, Ga_d_GW, Zn, O and H, at 450 eV, in a periodic amorphous cell of about 72 metal atoms, made self-consistent at the one k-point (¼, ¼, ¼). Each run begins with a rough one in PBEsol, which in a charged cell gives a BRMIX warning, as it starts from neutral atoms. Every run is a single point at a structure that r²SCAN relaxed in our DFT code, in a cell that a learned potential had quenched. A defect's structure is a minimum from a search about one site. It needn't be the lowest there, nor its charge the stable one. The cell has one defect for about 100 O, and a uniform background cancels any charge. Its O are matched to the perfect film's by the least movement, which also names any vacant site, and a distance from the defect is from the nearest of that site and its H. r²SCAN and LAK are meta-GGAs, and HSE06 is a screened hybrid. A shift is a core electron's binding energy, as XPS sees it, less its element's mean in the perfect cell. An initial-state shift has no hole, and is that of the depth of r²SCAN's 1s level, for the metals too. A shift with the hole comes from the cost in total energy of taking an electron from one atom's O 1s, In 3d, Ga 2p or Zn 2p shell and out of the cell, while the valence electrons relax, without spin, and the atoms and the other core electrons are held. That cost less the 1s level's depth is set against its mean over eight O, or two atoms of that metal, drawn at random from the perfect cell, and the difference is added to the initial-state shift. A defect's cell is aligned with the perfect one on the levels of the half of the atoms that lie furthest from the defect. The atoms described are any hydroxyl's O, the nearest metal to any H on metal and, where electrons are trapped, the nearby metal or pair of metals whose spheres gain most s electrons in r²SCAN. Beside an H, those must also match the metals that hold the electrons in our DFT code. If that leaves no O or no metal, the most changed one is added, which is that within 4 Å whose 1s level the defect moves most, up or down. In, Ga and Zn count as bonded to O within 2.65, 2.35 and 2.5 Å, and to H within 2.45, 2.2 and 2.25, and H to O within 1.3. An initial-state shift can have the wrong sign beside a defect: in our first 450 or so defects, r²SCAN's hole added 0.4 to 1.0 eV at a hydroxyl, and took 0.3 to 1.0 eV from a metal with trapped electrons, 0.2 ± 0.1 from a hydride's metal and 0.1 ± 0.2 from an O beside a vacancy. Beside a charged defect that was alone, with no free carriers, the shifts would be roughly 0.2 eV higher for each positive charge and lower for each negative one, which can be 100% of them, and that isn't added. The few drawn atoms leave the zero of the shifts with a hole unsure by about 0.04 eV, or 8% of a shift of 0.5 eV. In five defects' cells, a cutoff of 600 eV or four k-points moved r²SCAN's shifts by at most 0.01 eV, or 2% of their mean size. Between gases, such shifts were within about 5% of those of PySCF with all electrons, though each metal had only two or three gases. No larger cell was tried, and no second code has repeated a film. Against hydroxyls' measured O 1s shifts in eight crystalline hydroxides and oxyhydroxides, r²SCAN's were 14% (0.16 eV) off on average, mostly too small, which passes our bar of 25%. LAK's and HSE06's were 12% off. In amorphous InGaZnO₄, ZnGa₂O₄ and ZnAl₂O₄, seven separations of O 1s from a metal's line, less the same in that metal's own oxide, were 92% (0.23 eV) off in r²SCAN, which misses that bar, though the sources themselves scatter by 0.1 to 0.3 eV. The shifts of metal–metal bonds in GaSe and InSe had the right sign and were 33% too small, but are too few for a test. No shift at a vacancy or a hydride was checked."], "members": [{"member": "cell 1, site 124", "r²SCAN": 0.01}, {"member": "cell 2, site 159", "r²SCAN": 0.09}, {"member": "cell 3, site 136", "r²SCAN": -0.21}, {"member": "cell 4, site 144", "r²SCAN": -0.03}, {"member": "cell 5, site 107", "r²SCAN": 0.0}, {"member": "cell 6, site 84", "note": "Its form relaxes to another structure in HSE06.", "r²SCAN": -0.01}, {"member": "cell 7, site 113", "note": "Its form leaves a lasting rearrangement of the film.", "r²SCAN": 0.07}, {"member": "cell 8, site 148", "r²SCAN": 0.2}]}, {"quantity": "the change from the perfect film in the number of the cell's O with an initial-state shift of over +0.8 eV at charge 0", "methods_and_checks": ["Plane-wave PAW DFT in VASP 6.6.1, with the potentials In_d, Ga_d_GW, Zn, O and H, at 450 eV, in a periodic amorphous cell of about 72 metal atoms, made self-consistent at the one k-point (¼, ¼, ¼). Each run begins with a rough one in PBEsol, which in a charged cell gives a BRMIX warning, as it starts from neutral atoms. Every run is a single point at a structure that r²SCAN relaxed in our DFT code, in a cell that a learned potential had quenched. A defect's structure is a minimum from a search about one site. It needn't be the lowest there, nor its charge the stable one. The cell has one defect for about 100 O, and a uniform background cancels any charge. Its O are matched to the perfect film's by the least movement, which also names any vacant site, and a distance from the defect is from the nearest of that site and its H. r²SCAN and LAK are meta-GGAs, and HSE06 is a screened hybrid. A shift is a core electron's binding energy, as XPS sees it, less its element's mean in the perfect cell. An initial-state shift has no hole, and is that of the depth of r²SCAN's 1s level, for the metals too. A shift with the hole comes from the cost in total energy of taking an electron from one atom's O 1s, In 3d, Ga 2p or Zn 2p shell and out of the cell, while the valence electrons relax, without spin, and the atoms and the other core electrons are held. That cost less the 1s level's depth is set against its mean over eight O, or two atoms of that metal, drawn at random from the perfect cell, and the difference is added to the initial-state shift. A defect's cell is aligned with the perfect one on the levels of the half of the atoms that lie furthest from the defect. The atoms described are any hydroxyl's O, the nearest metal to any H on metal and, where electrons are trapped, the nearby metal or pair of metals whose spheres gain most s electrons in r²SCAN. Beside an H, those must also match the metals that hold the electrons in our DFT code. If that leaves no O or no metal, the most changed one is added, which is that within 4 Å whose 1s level the defect moves most, up or down. In, Ga and Zn count as bonded to O within 2.65, 2.35 and 2.5 Å, and to H within 2.45, 2.2 and 2.25, and H to O within 1.3. An initial-state shift can have the wrong sign beside a defect: in our first 450 or so defects, r²SCAN's hole added 0.4 to 1.0 eV at a hydroxyl, and took 0.3 to 1.0 eV from a metal with trapped electrons, 0.2 ± 0.1 from a hydride's metal and 0.1 ± 0.2 from an O beside a vacancy. Beside a charged defect that was alone, with no free carriers, the shifts would be roughly 0.2 eV higher for each positive charge and lower for each negative one, which can be 100% of them, and that isn't added. The few drawn atoms leave the zero of the shifts with a hole unsure by about 0.04 eV, or 8% of a shift of 0.5 eV. In five defects' cells, a cutoff of 600 eV or four k-points moved r²SCAN's shifts by at most 0.01 eV, or 2% of their mean size. Between gases, such shifts were within about 5% of those of PySCF with all electrons, though each metal had only two or three gases. No larger cell was tried, and no second code has repeated a film. Against hydroxyls' measured O 1s shifts in eight crystalline hydroxides and oxyhydroxides, r²SCAN's were 14% (0.16 eV) off on average, mostly too small, which passes our bar of 25%. LAK's and HSE06's were 12% off. In amorphous InGaZnO₄, ZnGa₂O₄ and ZnAl₂O₄, seven separations of O 1s from a metal's line, less the same in that metal's own oxide, were 92% (0.23 eV) off in r²SCAN, which misses that bar, though the sources themselves scatter by 0.1 to 0.3 eV. The shifts of metal–metal bonds in GaSe and InSe had the right sign and were 33% too small, but are too few for a test. No shift at a vacancy or a hydride was checked."], "members": [{"member": "cell 1, site 124", "r²SCAN": -1.0}, {"member": "cell 2, site 159", "r²SCAN": 0.0}, {"member": "cell 3, site 136", "r²SCAN": -1.0}, {"member": "cell 4, site 144", "r²SCAN": -1.0}, {"member": "cell 5, site 107", "r²SCAN": 0.0}, {"member": "cell 6, site 84", "note": "Its form relaxes to another structure in HSE06.", "r²SCAN": 0.0}, {"member": "cell 7, site 113", "note": "Its form leaves a lasting rearrangement of the film.", "r²SCAN": 3.0}, {"member": "cell 8, site 148", "r²SCAN": 0.0}]}, {"quantity": "the change from the perfect film in the mean initial-state shift of the O other than a hydroxyl's within 4 Å of the defect at charge +2, in eV", "methods_and_checks": ["Plane-wave PAW DFT in VASP 6.6.1, with the potentials In_d, Ga_d_GW, Zn, O and H, at 450 eV, in a periodic amorphous cell of about 72 metal atoms, made self-consistent at the one k-point (¼, ¼, ¼). Each run begins with a rough one in PBEsol, which in a charged cell gives a BRMIX warning, as it starts from neutral atoms. Every run is a single point at a structure that r²SCAN relaxed in our DFT code, in a cell that a learned potential had quenched. A defect's structure is a minimum from a search about one site. It needn't be the lowest there, nor its charge the stable one. The cell has one defect for about 100 O, and a uniform background cancels any charge. Its O are matched to the perfect film's by the least movement, which also names any vacant site, and a distance from the defect is from the nearest of that site and its H. r²SCAN and LAK are meta-GGAs, and HSE06 is a screened hybrid. A shift is a core electron's binding energy, as XPS sees it, less its element's mean in the perfect cell. An initial-state shift has no hole, and is that of the depth of r²SCAN's 1s level, for the metals too. A shift with the hole comes from the cost in total energy of taking an electron from one atom's O 1s, In 3d, Ga 2p or Zn 2p shell and out of the cell, while the valence electrons relax, without spin, and the atoms and the other core electrons are held. That cost less the 1s level's depth is set against its mean over eight O, or two atoms of that metal, drawn at random from the perfect cell, and the difference is added to the initial-state shift. A defect's cell is aligned with the perfect one on the levels of the half of the atoms that lie furthest from the defect. The atoms described are any hydroxyl's O, the nearest metal to any H on metal and, where electrons are trapped, the nearby metal or pair of metals whose spheres gain most s electrons in r²SCAN. Beside an H, those must also match the metals that hold the electrons in our DFT code. If that leaves no O or no metal, the most changed one is added, which is that within 4 Å whose 1s level the defect moves most, up or down. In, Ga and Zn count as bonded to O within 2.65, 2.35 and 2.5 Å, and to H within 2.45, 2.2 and 2.25, and H to O within 1.3. An initial-state shift can have the wrong sign beside a defect: in our first 450 or so defects, r²SCAN's hole added 0.4 to 1.0 eV at a hydroxyl, and took 0.3 to 1.0 eV from a metal with trapped electrons, 0.2 ± 0.1 from a hydride's metal and 0.1 ± 0.2 from an O beside a vacancy. Beside a charged defect that was alone, with no free carriers, the shifts would be roughly 0.2 eV higher for each positive charge and lower for each negative one, which can be 100% of them, and that isn't added. The few drawn atoms leave the zero of the shifts with a hole unsure by about 0.04 eV, or 8% of a shift of 0.5 eV. In five defects' cells, a cutoff of 600 eV or four k-points moved r²SCAN's shifts by at most 0.01 eV, or 2% of their mean size. Between gases, such shifts were within about 5% of those of PySCF with all electrons, though each metal had only two or three gases. No larger cell was tried, and no second code has repeated a film. Against hydroxyls' measured O 1s shifts in eight crystalline hydroxides and oxyhydroxides, r²SCAN's were 14% (0.16 eV) off on average, mostly too small, which passes our bar of 25%. LAK's and HSE06's were 12% off. In amorphous InGaZnO₄, ZnGa₂O₄ and ZnAl₂O₄, seven separations of O 1s from a metal's line, less the same in that metal's own oxide, were 92% (0.23 eV) off in r²SCAN, which misses that bar, though the sources themselves scatter by 0.1 to 0.3 eV. The shifts of metal–metal bonds in GaSe and InSe had the right sign and were 33% too small, but are too few for a test. No shift at a vacancy or a hydride was checked."], "members": [{"member": "cell 1, site 124", "r²SCAN": -0.04}, {"member": "cell 2, site 159", "r²SCAN": 0.18}, {"member": "cell 3, site 136", "r²SCAN": 0.1}, {"member": "cell 4, site 144", "r²SCAN": 0.19}, {"member": "cell 5, site 107", "r²SCAN": 0.12}, {"member": "cell 6, site 84", "r²SCAN": 0.0}, {"member": "cell 7, site 113", "note": "Its form leaves a lasting rearrangement of the film.", "r²SCAN": 0.25}, {"member": "cell 8, site 148", "r²SCAN": 0.19}]}, {"quantity": "the change from the perfect film in the number of the cell's O other than a hydroxyl's with an initial-state shift of over +0.8 eV at charge +2", "methods_and_checks": ["Plane-wave PAW DFT in VASP 6.6.1, with the potentials In_d, Ga_d_GW, Zn, O and H, at 450 eV, in a periodic amorphous cell of about 72 metal atoms, made self-consistent at the one k-point (¼, ¼, ¼). Each run begins with a rough one in PBEsol, which in a charged cell gives a BRMIX warning, as it starts from neutral atoms. Every run is a single point at a structure that r²SCAN relaxed in our DFT code, in a cell that a learned potential had quenched. A defect's structure is a minimum from a search about one site. It needn't be the lowest there, nor its charge the stable one. The cell has one defect for about 100 O, and a uniform background cancels any charge. Its O are matched to the perfect film's by the least movement, which also names any vacant site, and a distance from the defect is from the nearest of that site and its H. r²SCAN and LAK are meta-GGAs, and HSE06 is a screened hybrid. A shift is a core electron's binding energy, as XPS sees it, less its element's mean in the perfect cell. An initial-state shift has no hole, and is that of the depth of r²SCAN's 1s level, for the metals too. A shift with the hole comes from the cost in total energy of taking an electron from one atom's O 1s, In 3d, Ga 2p or Zn 2p shell and out of the cell, while the valence electrons relax, without spin, and the atoms and the other core electrons are held. That cost less the 1s level's depth is set against its mean over eight O, or two atoms of that metal, drawn at random from the perfect cell, and the difference is added to the initial-state shift. A defect's cell is aligned with the perfect one on the levels of the half of the atoms that lie furthest from the defect. The atoms described are any hydroxyl's O, the nearest metal to any H on metal and, where electrons are trapped, the nearby metal or pair of metals whose spheres gain most s electrons in r²SCAN. Beside an H, those must also match the metals that hold the electrons in our DFT code. If that leaves no O or no metal, the most changed one is added, which is that within 4 Å whose 1s level the defect moves most, up or down. In, Ga and Zn count as bonded to O within 2.65, 2.35 and 2.5 Å, and to H within 2.45, 2.2 and 2.25, and H to O within 1.3. An initial-state shift can have the wrong sign beside a defect: in our first 450 or so defects, r²SCAN's hole added 0.4 to 1.0 eV at a hydroxyl, and took 0.3 to 1.0 eV from a metal with trapped electrons, 0.2 ± 0.1 from a hydride's metal and 0.1 ± 0.2 from an O beside a vacancy. Beside a charged defect that was alone, with no free carriers, the shifts would be roughly 0.2 eV higher for each positive charge and lower for each negative one, which can be 100% of them, and that isn't added. The few drawn atoms leave the zero of the shifts with a hole unsure by about 0.04 eV, or 8% of a shift of 0.5 eV. In five defects' cells, a cutoff of 600 eV or four k-points moved r²SCAN's shifts by at most 0.01 eV, or 2% of their mean size. Between gases, such shifts were within about 5% of those of PySCF with all electrons, though each metal had only two or three gases. No larger cell was tried, and no second code has repeated a film. Against hydroxyls' measured O 1s shifts in eight crystalline hydroxides and oxyhydroxides, r²SCAN's were 14% (0.16 eV) off on average, mostly too small, which passes our bar of 25%. LAK's and HSE06's were 12% off. In amorphous InGaZnO₄, ZnGa₂O₄ and ZnAl₂O₄, seven separations of O 1s from a metal's line, less the same in that metal's own oxide, were 92% (0.23 eV) off in r²SCAN, which misses that bar, though the sources themselves scatter by 0.1 to 0.3 eV. The shifts of metal–metal bonds in GaSe and InSe had the right sign and were 33% too small, but are too few for a test. No shift at a vacancy or a hydride was checked."], "members": [{"member": "cell 1, site 124", "r²SCAN": -1.0}, {"member": "cell 2, site 159", "r²SCAN": 2.0}, {"member": "cell 3, site 136", "r²SCAN": -1.0}, {"member": "cell 4, site 144", "r²SCAN": 0.0}, {"member": "cell 5, site 107", "r²SCAN": 0.0}, {"member": "cell 6, site 84", "r²SCAN": 2.0}, {"member": "cell 7, site 113", "note": "Its form leaves a lasting rearrangement of the film.", "r²SCAN": 1.0}, {"member": "cell 8, site 148", "r²SCAN": 0.0}]}, {"quantity": "the In 3d shift of the nearest metal to an H on metal at charge 0, with the hole, in eV", "methods_and_checks": ["Plane-wave PAW DFT in VASP 6.6.1, with the potentials In_d, Ga_d_GW, Zn, O and H, at 450 eV, in a periodic amorphous cell of about 72 metal atoms, made self-consistent at the one k-point (¼, ¼, ¼). Each run begins with a rough one in PBEsol, which in a charged cell gives a BRMIX warning, as it starts from neutral atoms. Every run is a single point at a structure that r²SCAN relaxed in our DFT code, in a cell that a learned potential had quenched. A defect's structure is a minimum from a search about one site. It needn't be the lowest there, nor its charge the stable one. The cell has one defect for about 100 O, and a uniform background cancels any charge. Its O are matched to the perfect film's by the least movement, which also names any vacant site, and a distance from the defect is from the nearest of that site and its H. r²SCAN and LAK are meta-GGAs, and HSE06 is a screened hybrid. A shift is a core electron's binding energy, as XPS sees it, less its element's mean in the perfect cell. An initial-state shift has no hole, and is that of the depth of r²SCAN's 1s level, for the metals too. A shift with the hole comes from the cost in total energy of taking an electron from one atom's O 1s, In 3d, Ga 2p or Zn 2p shell and out of the cell, while the valence electrons relax, without spin, and the atoms and the other core electrons are held. That cost less the 1s level's depth is set against its mean over eight O, or two atoms of that metal, drawn at random from the perfect cell, and the difference is added to the initial-state shift. A defect's cell is aligned with the perfect one on the levels of the half of the atoms that lie furthest from the defect. The atoms described are any hydroxyl's O, the nearest metal to any H on metal and, where electrons are trapped, the nearby metal or pair of metals whose spheres gain most s electrons in r²SCAN. Beside an H, those must also match the metals that hold the electrons in our DFT code. If that leaves no O or no metal, the most changed one is added, which is that within 4 Å whose 1s level the defect moves most, up or down. In, Ga and Zn count as bonded to O within 2.65, 2.35 and 2.5 Å, and to H within 2.45, 2.2 and 2.25, and H to O within 1.3. An initial-state shift can have the wrong sign beside a defect: in our first 450 or so defects, r²SCAN's hole added 0.4 to 1.0 eV at a hydroxyl, and took 0.3 to 1.0 eV from a metal with trapped electrons, 0.2 ± 0.1 from a hydride's metal and 0.1 ± 0.2 from an O beside a vacancy. Beside a charged defect that was alone, with no free carriers, the shifts would be roughly 0.2 eV higher for each positive charge and lower for each negative one, which can be 100% of them, and that isn't added. The few drawn atoms leave the zero of the shifts with a hole unsure by about 0.04 eV, or 8% of a shift of 0.5 eV. In five defects' cells, a cutoff of 600 eV or four k-points moved r²SCAN's shifts by at most 0.01 eV, or 2% of their mean size. Between gases, such shifts were within about 5% of those of PySCF with all electrons, though each metal had only two or three gases. No larger cell was tried, and no second code has repeated a film. Against hydroxyls' measured O 1s shifts in eight crystalline hydroxides and oxyhydroxides, r²SCAN's were 14% (0.16 eV) off on average, mostly too small, which passes our bar of 25%. LAK's and HSE06's were 12% off. In amorphous InGaZnO₄, ZnGa₂O₄ and ZnAl₂O₄, seven separations of O 1s from a metal's line, less the same in that metal's own oxide, were 92% (0.23 eV) off in r²SCAN, which misses that bar, though the sources themselves scatter by 0.1 to 0.3 eV. The shifts of metal–metal bonds in GaSe and InSe had the right sign and were 33% too small, but are too few for a test. No shift at a vacancy or a hydride was checked."], "members": [{"member": "cell 1, site 124, In 25 (4 O and 1 H)", "r²SCAN": 0.45, "LAK": 0.46, "HSE06": 0.49}, {"member": "cell 3, site 136, In 39 (3 O and 1 H)", "r²SCAN": -0.07, "LAK": -0.1, "HSE06": -0.1}, {"member": "cell 4, site 144, In 23 (4 O and 1 H)", "r²SCAN": 0.25, "LAK": 0.27, "HSE06": 0.25}, {"member": "cell 5, site 107, In 31 (5 O and 1 H)", "r²SCAN": 0.0, "LAK": 0.02, "HSE06": -0.01}, {"member": "cell 6, site 84, In 36 (5 O and 1 H)", "note": "Its form relaxes to another structure in HSE06.", "r²SCAN": 0.49, "LAK": 0.53, "HSE06": 0.51}, {"member": "cell 8, site 148, In 21 (4 O and 1 H)", "r²SCAN": -0.47, "LAK": -0.51, "HSE06": -0.54}], "agreement": {"margin": 0.05, "all methods": {"on_each_member's_sign": {"agree": 5, "disagree": 0, "too_close_to_tell": 1}, "on_each_pair's_order": {"agree": 14, "disagree": 0, "too_close_to_tell": 1}}, "LAK against r²SCAN": {"on_each_member's_sign": {"agree": 5, "disagree": 0, "too_close_to_tell": 1}, "on_each_pair's_order": {"agree": 14, "disagree": 0, "too_close_to_tell": 1}, "mean_difference": 0.00333, "mean_absolute_difference_as_percent_of_the_mean_size": 9.2, "mean_absolute_difference_in_changes_between_members_as_percent_of_their_mean_size": 8.5}, "HSE06 against r²SCAN": {"on_each_member's_sign": {"agree": 5, "disagree": 0, "too_close_to_tell": 1}, "on_each_pair's_order": {"agree": 14, "disagree": 0, "too_close_to_tell": 1}, "mean_difference": -0.00833, "mean_absolute_difference_as_percent_of_the_mean_size": 9.8, "mean_absolute_difference_in_changes_between_members_as_percent_of_their_mean_size": 10.7}}}, {"quantity": "the In 3d shift of the nearest metal to an H on metal at charge +2, with the hole, in eV", "methods_and_checks": ["Plane-wave PAW DFT in VASP 6.6.1, with the potentials In_d, Ga_d_GW, Zn, O and H, at 450 eV, in a periodic amorphous cell of about 72 metal atoms, made self-consistent at the one k-point (¼, ¼, ¼). Each run begins with a rough one in PBEsol, which in a charged cell gives a BRMIX warning, as it starts from neutral atoms. Every run is a single point at a structure that r²SCAN relaxed in our DFT code, in a cell that a learned potential had quenched. A defect's structure is a minimum from a search about one site. It needn't be the lowest there, nor its charge the stable one. The cell has one defect for about 100 O, and a uniform background cancels any charge. Its O are matched to the perfect film's by the least movement, which also names any vacant site, and a distance from the defect is from the nearest of that site and its H. r²SCAN and LAK are meta-GGAs, and HSE06 is a screened hybrid. A shift is a core electron's binding energy, as XPS sees it, less its element's mean in the perfect cell. An initial-state shift has no hole, and is that of the depth of r²SCAN's 1s level, for the metals too. A shift with the hole comes from the cost in total energy of taking an electron from one atom's O 1s, In 3d, Ga 2p or Zn 2p shell and out of the cell, while the valence electrons relax, without spin, and the atoms and the other core electrons are held. That cost less the 1s level's depth is set against its mean over eight O, or two atoms of that metal, drawn at random from the perfect cell, and the difference is added to the initial-state shift. A defect's cell is aligned with the perfect one on the levels of the half of the atoms that lie furthest from the defect. The atoms described are any hydroxyl's O, the nearest metal to any H on metal and, where electrons are trapped, the nearby metal or pair of metals whose spheres gain most s electrons in r²SCAN. Beside an H, those must also match the metals that hold the electrons in our DFT code. If that leaves no O or no metal, the most changed one is added, which is that within 4 Å whose 1s level the defect moves most, up or down. In, Ga and Zn count as bonded to O within 2.65, 2.35 and 2.5 Å, and to H within 2.45, 2.2 and 2.25, and H to O within 1.3. An initial-state shift can have the wrong sign beside a defect: in our first 450 or so defects, r²SCAN's hole added 0.4 to 1.0 eV at a hydroxyl, and took 0.3 to 1.0 eV from a metal with trapped electrons, 0.2 ± 0.1 from a hydride's metal and 0.1 ± 0.2 from an O beside a vacancy. Beside a charged defect that was alone, with no free carriers, the shifts would be roughly 0.2 eV higher for each positive charge and lower for each negative one, which can be 100% of them, and that isn't added. The few drawn atoms leave the zero of the shifts with a hole unsure by about 0.04 eV, or 8% of a shift of 0.5 eV. In five defects' cells, a cutoff of 600 eV or four k-points moved r²SCAN's shifts by at most 0.01 eV, or 2% of their mean size. Between gases, such shifts were within about 5% of those of PySCF with all electrons, though each metal had only two or three gases. No larger cell was tried, and no second code has repeated a film. Against hydroxyls' measured O 1s shifts in eight crystalline hydroxides and oxyhydroxides, r²SCAN's were 14% (0.16 eV) off on average, mostly too small, which passes our bar of 25%. LAK's and HSE06's were 12% off. In amorphous InGaZnO₄, ZnGa₂O₄ and ZnAl₂O₄, seven separations of O 1s from a metal's line, less the same in that metal's own oxide, were 92% (0.23 eV) off in r²SCAN, which misses that bar, though the sources themselves scatter by 0.1 to 0.3 eV. The shifts of metal–metal bonds in GaSe and InSe had the right sign and were 33% too small, but are too few for a test. No shift at a vacancy or a hydride was checked."], "members": [{"member": "cell 1, site 124, In 25 (4 O and 1 H)", "r²SCAN": 0.18, "LAK": 0.16, "HSE06": 0.18}, {"member": "cell 2, site 159, In 30 (4 O and 1 H)", "r²SCAN": 0.51, "LAK": 0.53, "HSE06": 0.52}, {"member": "cell 5, site 107, In 31 (5 O and 1 H)", "r²SCAN": 0.05, "LAK": 0.06, "HSE06": 0.04}, {"member": "cell 6, site 84, In 22 (5 O and 1 H)", "r²SCAN": -0.05, "LAK": -0.04, "HSE06": -0.08}], "agreement": {"margin": 0.05, "all methods": {"on_each_member's_sign": {"agree": 2, "disagree": 0, "too_close_to_tell": 2}, "on_each_pair's_order": {"agree": 6, "disagree": 0}}, "LAK against r²SCAN": {"on_each_member's_sign": {"agree": 2, "disagree": 0, "too_close_to_tell": 2}, "on_each_pair's_order": {"agree": 6, "disagree": 0}, "mean_difference": 0.005, "mean_absolute_difference_as_percent_of_the_mean_size": 7.6, "mean_absolute_difference_in_changes_between_members_as_percent_of_their_mean_size": 6.6}, "HSE06 against r²SCAN": {"on_each_member's_sign": {"agree": 2, "disagree": 0, "too_close_to_tell": 2}, "on_each_pair's_order": {"agree": 6, "disagree": 0}, "mean_difference": -0.0075, "mean_absolute_difference_as_percent_of_the_mean_size": 6.3, "mean_absolute_difference_in_changes_between_members_as_percent_of_their_mean_size": 7.2}}}, {"quantity": "the O 1s shift of a hydroxyl's O at charge +2, with the hole, in eV", "methods_and_checks": ["Plane-wave PAW DFT in VASP 6.6.1, with the potentials In_d, Ga_d_GW, Zn, O and H, at 450 eV, in a periodic amorphous cell of about 72 metal atoms, made self-consistent at the one k-point (¼, ¼, ¼). Each run begins with a rough one in PBEsol, which in a charged cell gives a BRMIX warning, as it starts from neutral atoms. Every run is a single point at a structure that r²SCAN relaxed in our DFT code, in a cell that a learned potential had quenched. A defect's structure is a minimum from a search about one site. It needn't be the lowest there, nor its charge the stable one. The cell has one defect for about 100 O, and a uniform background cancels any charge. Its O are matched to the perfect film's by the least movement, which also names any vacant site, and a distance from the defect is from the nearest of that site and its H. r²SCAN and LAK are meta-GGAs, and HSE06 is a screened hybrid. A shift is a core electron's binding energy, as XPS sees it, less its element's mean in the perfect cell. An initial-state shift has no hole, and is that of the depth of r²SCAN's 1s level, for the metals too. A shift with the hole comes from the cost in total energy of taking an electron from one atom's O 1s, In 3d, Ga 2p or Zn 2p shell and out of the cell, while the valence electrons relax, without spin, and the atoms and the other core electrons are held. That cost less the 1s level's depth is set against its mean over eight O, or two atoms of that metal, drawn at random from the perfect cell, and the difference is added to the initial-state shift. A defect's cell is aligned with the perfect one on the levels of the half of the atoms that lie furthest from the defect. The atoms described are any hydroxyl's O, the nearest metal to any H on metal and, where electrons are trapped, the nearby metal or pair of metals whose spheres gain most s electrons in r²SCAN. Beside an H, those must also match the metals that hold the electrons in our DFT code. If that leaves no O or no metal, the most changed one is added, which is that within 4 Å whose 1s level the defect moves most, up or down. In, Ga and Zn count as bonded to O within 2.65, 2.35 and 2.5 Å, and to H within 2.45, 2.2 and 2.25, and H to O within 1.3. An initial-state shift can have the wrong sign beside a defect: in our first 450 or so defects, r²SCAN's hole added 0.4 to 1.0 eV at a hydroxyl, and took 0.3 to 1.0 eV from a metal with trapped electrons, 0.2 ± 0.1 from a hydride's metal and 0.1 ± 0.2 from an O beside a vacancy. Beside a charged defect that was alone, with no free carriers, the shifts would be roughly 0.2 eV higher for each positive charge and lower for each negative one, which can be 100% of them, and that isn't added. The few drawn atoms leave the zero of the shifts with a hole unsure by about 0.04 eV, or 8% of a shift of 0.5 eV. In five defects' cells, a cutoff of 600 eV or four k-points moved r²SCAN's shifts by at most 0.01 eV, or 2% of their mean size. Between gases, such shifts were within about 5% of those of PySCF with all electrons, though each metal had only two or three gases. No larger cell was tried, and no second code has repeated a film. Against hydroxyls' measured O 1s shifts in eight crystalline hydroxides and oxyhydroxides, r²SCAN's were 14% (0.16 eV) off on average, mostly too small, which passes our bar of 25%. LAK's and HSE06's were 12% off. In amorphous InGaZnO₄, ZnGa₂O₄ and ZnAl₂O₄, seven separations of O 1s from a metal's line, less the same in that metal's own oxide, were 92% (0.23 eV) off in r²SCAN, which misses that bar, though the sources themselves scatter by 0.1 to 0.3 eV. The shifts of metal–metal bonds in GaSe and InSe had the right sign and were 33% too small, but are too few for a test. No shift at a vacancy or a hydride was checked."], "members": [{"member": "cell 1, site 124, O 119 (In3)", "r²SCAN": 0.53, "LAK": 0.67, "HSE06": 0.52}, {"member": "cell 2, site 159, O 79 (In3)", "r²SCAN": 1.99, "LAK": 2.15, "HSE06": 2.02}, {"member": "cell 3, site 136, O 140 (InGa)", "r²SCAN": 1.45, "LAK": 1.6, "HSE06": 1.45}, {"member": "cell 4, site 144, O 94 (Ga2Zn)", "r²SCAN": 1.79, "LAK": 1.88, "HSE06": 1.79}, {"member": "cell 5, site 107, O 88 (In2Zn)", "r²SCAN": 1.29, "LAK": 1.41, "HSE06": 1.29}, {"member": "cell 6, site 84, O 134 (In2Ga)", "r²SCAN": 1.8, "LAK": 1.92, "HSE06": 1.81}, {"member": "cell 7, site 113, O 87 (InGa)", "note": "Its form leaves a lasting rearrangement of the film.", "r²SCAN": 1.6, "LAK": 1.74, "HSE06": 1.63}, {"member": "cell 8, site 148, O 90 (In3)", "r²SCAN": 1.26, "LAK": 1.39, "HSE06": 1.28}], "agreement": {"margin": 0.05, "all methods": {"on_each_member's_sign": {"agree": 8, "disagree": 0}, "on_each_pair's_order": {"agree": 26, "disagree": 0, "too_close_to_tell": 2}}, "LAK against r²SCAN": {"on_each_member's_sign": {"agree": 8, "disagree": 0}, "on_each_pair's_order": {"agree": 26, "disagree": 0, "too_close_to_tell": 2}, "mean_difference": 0.131, "mean_absolute_difference_as_percent_of_the_mean_size": 9.0, "mean_absolute_difference_in_changes_between_members_as_percent_of_their_mean_size": 4.9}, "HSE06 against r²SCAN": {"on_each_member's_sign": {"agree": 8, "disagree": 0}, "on_each_pair's_order": {"agree": 26, "disagree": 0, "too_close_to_tell": 2}, "mean_difference": 0.01, "mean_absolute_difference_as_percent_of_the_mean_size": 0.9, "mean_absolute_difference_in_changes_between_members_as_percent_of_their_mean_size": 3.4}}}, {"quantity": "the O 1s shift of the most changed O within 4 Å at charge 0, with the hole, in eV", "methods_and_checks": ["Plane-wave PAW DFT in VASP 6.6.1, with the potentials In_d, Ga_d_GW, Zn, O and H, at 450 eV, in a periodic amorphous cell of about 72 metal atoms, made self-consistent at the one k-point (¼, ¼, ¼). Each run begins with a rough one in PBEsol, which in a charged cell gives a BRMIX warning, as it starts from neutral atoms. Every run is a single point at a structure that r²SCAN relaxed in our DFT code, in a cell that a learned potential had quenched. A defect's structure is a minimum from a search about one site. It needn't be the lowest there, nor its charge the stable one. The cell has one defect for about 100 O, and a uniform background cancels any charge. Its O are matched to the perfect film's by the least movement, which also names any vacant site, and a distance from the defect is from the nearest of that site and its H. r²SCAN and LAK are meta-GGAs, and HSE06 is a screened hybrid. A shift is a core electron's binding energy, as XPS sees it, less its element's mean in the perfect cell. An initial-state shift has no hole, and is that of the depth of r²SCAN's 1s level, for the metals too. A shift with the hole comes from the cost in total energy of taking an electron from one atom's O 1s, In 3d, Ga 2p or Zn 2p shell and out of the cell, while the valence electrons relax, without spin, and the atoms and the other core electrons are held. That cost less the 1s level's depth is set against its mean over eight O, or two atoms of that metal, drawn at random from the perfect cell, and the difference is added to the initial-state shift. A defect's cell is aligned with the perfect one on the levels of the half of the atoms that lie furthest from the defect. The atoms described are any hydroxyl's O, the nearest metal to any H on metal and, where electrons are trapped, the nearby metal or pair of metals whose spheres gain most s electrons in r²SCAN. Beside an H, those must also match the metals that hold the electrons in our DFT code. If that leaves no O or no metal, the most changed one is added, which is that within 4 Å whose 1s level the defect moves most, up or down. In, Ga and Zn count as bonded to O within 2.65, 2.35 and 2.5 Å, and to H within 2.45, 2.2 and 2.25, and H to O within 1.3. An initial-state shift can have the wrong sign beside a defect: in our first 450 or so defects, r²SCAN's hole added 0.4 to 1.0 eV at a hydroxyl, and took 0.3 to 1.0 eV from a metal with trapped electrons, 0.2 ± 0.1 from a hydride's metal and 0.1 ± 0.2 from an O beside a vacancy. Beside a charged defect that was alone, with no free carriers, the shifts would be roughly 0.2 eV higher for each positive charge and lower for each negative one, which can be 100% of them, and that isn't added. The few drawn atoms leave the zero of the shifts with a hole unsure by about 0.04 eV, or 8% of a shift of 0.5 eV. In five defects' cells, a cutoff of 600 eV or four k-points moved r²SCAN's shifts by at most 0.01 eV, or 2% of their mean size. Between gases, such shifts were within about 5% of those of PySCF with all electrons, though each metal had only two or three gases. No larger cell was tried, and no second code has repeated a film. Against hydroxyls' measured O 1s shifts in eight crystalline hydroxides and oxyhydroxides, r²SCAN's were 14% (0.16 eV) off on average, mostly too small, which passes our bar of 25%. LAK's and HSE06's were 12% off. In amorphous InGaZnO₄, ZnGa₂O₄ and ZnAl₂O₄, seven separations of O 1s from a metal's line, less the same in that metal's own oxide, were 92% (0.23 eV) off in r²SCAN, which misses that bar, though the sources themselves scatter by 0.1 to 0.3 eV. The shifts of metal–metal bonds in GaSe and InSe had the right sign and were 33% too small, but are too few for a test. No shift at a vacancy or a hydride was checked."], "members": [{"member": "cell 1, site 124, O 78 (In4)", "r²SCAN": 0.09, "LAK": 0.11, "HSE06": 0.11}, {"member": "cell 2, site 159, O 96 (InGaZn2)", "r²SCAN": 0.85, "LAK": 0.82, "HSE06": 0.85}, {"member": "cell 3, site 136, O 86 (In3)", "r²SCAN": -0.5, "LAK": -0.51, "HSE06": -0.52}, {"member": "cell 4, site 144, O 92 (In2Zn2)", "r²SCAN": -0.01, "LAK": -0.03, "HSE06": -0.01}, {"member": "cell 5, site 107, O 120 (In4)", "r²SCAN": -0.58, "LAK": -0.58, "HSE06": -0.59}, {"member": "cell 6, site 84, O 134 (In3Ga)", "note": "Its form relaxes to another structure in HSE06.", "r²SCAN": -0.41, "LAK": -0.43, "HSE06": -0.42}, {"member": "cell 7, site 113, O 87 (In3Ga)", "note": "Its form leaves a lasting rearrangement of the film.", "r²SCAN": 0.76, "LAK": 0.77, "HSE06": 0.82}, {"member": "cell 8, site 148, O 166 (InGaZn)", "r²SCAN": -0.23, "LAK": -0.24, "HSE06": -0.25}], "agreement": {"margin": 0.05, "all methods": {"on_each_member's_sign": {"agree": 7, "disagree": 0, "too_close_to_tell": 1}, "on_each_pair's_order": {"agree": 27, "disagree": 0, "too_close_to_tell": 1}}, "LAK against r²SCAN": {"on_each_member's_sign": {"agree": 7, "disagree": 0, "too_close_to_tell": 1}, "on_each_pair's_order": {"agree": 27, "disagree": 0, "too_close_to_tell": 1}, "mean_difference": -0.0075, "mean_absolute_difference_as_percent_of_the_mean_size": 3.5, "mean_absolute_difference_in_changes_between_members_as_percent_of_their_mean_size": 3.1}, "HSE06 against r²SCAN": {"on_each_member's_sign": {"agree": 7, "disagree": 0, "too_close_to_tell": 1}, "on_each_pair's_order": {"agree": 27, "disagree": 0, "too_close_to_tell": 1}, "mean_difference": 0.0025, "mean_absolute_difference_as_percent_of_the_mean_size": 4.1, "mean_absolute_difference_in_changes_between_members_as_percent_of_their_mean_size": 4.4}}}, {"quantity": "the Zn 2p shift of the nearest metal to an H on metal at charge 0, with the hole, in eV", "methods_and_checks": ["Plane-wave PAW DFT in VASP 6.6.1, with the potentials In_d, Ga_d_GW, Zn, O and H, at 450 eV, in a periodic amorphous cell of about 72 metal atoms, made self-consistent at the one k-point (¼, ¼, ¼). Each run begins with a rough one in PBEsol, which in a charged cell gives a BRMIX warning, as it starts from neutral atoms. Every run is a single point at a structure that r²SCAN relaxed in our DFT code, in a cell that a learned potential had quenched. A defect's structure is a minimum from a search about one site. It needn't be the lowest there, nor its charge the stable one. The cell has one defect for about 100 O, and a uniform background cancels any charge. Its O are matched to the perfect film's by the least movement, which also names any vacant site, and a distance from the defect is from the nearest of that site and its H. r²SCAN and LAK are meta-GGAs, and HSE06 is a screened hybrid. A shift is a core electron's binding energy, as XPS sees it, less its element's mean in the perfect cell. An initial-state shift has no hole, and is that of the depth of r²SCAN's 1s level, for the metals too. A shift with the hole comes from the cost in total energy of taking an electron from one atom's O 1s, In 3d, Ga 2p or Zn 2p shell and out of the cell, while the valence electrons relax, without spin, and the atoms and the other core electrons are held. That cost less the 1s level's depth is set against its mean over eight O, or two atoms of that metal, drawn at random from the perfect cell, and the difference is added to the initial-state shift. A defect's cell is aligned with the perfect one on the levels of the half of the atoms that lie furthest from the defect. The atoms described are any hydroxyl's O, the nearest metal to any H on metal and, where electrons are trapped, the nearby metal or pair of metals whose spheres gain most s electrons in r²SCAN. Beside an H, those must also match the metals that hold the electrons in our DFT code. If that leaves no O or no metal, the most changed one is added, which is that within 4 Å whose 1s level the defect moves most, up or down. In, Ga and Zn count as bonded to O within 2.65, 2.35 and 2.5 Å, and to H within 2.45, 2.2 and 2.25, and H to O within 1.3. An initial-state shift can have the wrong sign beside a defect: in our first 450 or so defects, r²SCAN's hole added 0.4 to 1.0 eV at a hydroxyl, and took 0.3 to 1.0 eV from a metal with trapped electrons, 0.2 ± 0.1 from a hydride's metal and 0.1 ± 0.2 from an O beside a vacancy. Beside a charged defect that was alone, with no free carriers, the shifts would be roughly 0.2 eV higher for each positive charge and lower for each negative one, which can be 100% of them, and that isn't added. The few drawn atoms leave the zero of the shifts with a hole unsure by about 0.04 eV, or 8% of a shift of 0.5 eV. In five defects' cells, a cutoff of 600 eV or four k-points moved r²SCAN's shifts by at most 0.01 eV, or 2% of their mean size. Between gases, such shifts were within about 5% of those of PySCF with all electrons, though each metal had only two or three gases. No larger cell was tried, and no second code has repeated a film. Against hydroxyls' measured O 1s shifts in eight crystalline hydroxides and oxyhydroxides, r²SCAN's were 14% (0.16 eV) off on average, mostly too small, which passes our bar of 25%. LAK's and HSE06's were 12% off. In amorphous InGaZnO₄, ZnGa₂O₄ and ZnAl₂O₄, seven separations of O 1s from a metal's line, less the same in that metal's own oxide, were 92% (0.23 eV) off in r²SCAN, which misses that bar, though the sources themselves scatter by 0.1 to 0.3 eV. The shifts of metal–metal bonds in GaSe and InSe had the right sign and were 33% too small, but are too few for a test. No shift at a vacancy or a hydride was checked."], "members": [{"member": "cell 1, site 124, Zn 59 (3 O and 1 H)", "r²SCAN": -0.21, "LAK": -0.26, "HSE06": -0.21}, {"member": "cell 2, site 159, Zn 60 (4 O and 1 H)", "r²SCAN": 0.5, "LAK": 0.53, "HSE06": 0.51}, {"member": "cell 2, site 159, Zn 65 (3 O and 1 H)", "r²SCAN": -0.01, "LAK": -0.02, "HSE06": -0.02}, {"member": "cell 4, site 144, Zn 57 (3 O and 1 H)", "r²SCAN": 0.27, "LAK": 0.27, "HSE06": 0.28}, {"member": "cell 5, site 107, Zn 59 (3 O and 1 H)", "r²SCAN": -0.03, "LAK": -0.06, "HSE06": -0.04}, {"member": "cell 6, site 84, Zn 59 (3 O and 1 H)", "note": "Its form relaxes to another structure in HSE06.", "r²SCAN": 0.09, "LAK": 0.02, "HSE06": 0.05}, {"member": "cell 7, site 113, Zn 61 (4 O and 1 H)", "note": "Its form leaves a lasting rearrangement of the film.", "r²SCAN": 0.05, "LAK": -0.01, "HSE06": 0.05}], "agreement": {"margin": 0.05, "all methods": {"on_each_member's_sign": {"agree": 3, "disagree": 0, "too_close_to_tell": 4}, "on_each_pair's_order": {"agree": 16, "disagree": 0, "too_close_to_tell": 5}}, "LAK against r²SCAN": {"on_each_member's_sign": {"agree": 3, "disagree": 0, "too_close_to_tell": 4}, "on_each_pair's_order": {"agree": 16, "disagree": 0, "too_close_to_tell": 5}, "mean_difference": -0.0271, "mean_absolute_difference_as_percent_of_the_mean_size": 21.6, "mean_absolute_difference_in_changes_between_members_as_percent_of_their_mean_size": 16.3}, "HSE06 against r²SCAN": {"on_each_member's_sign": {"agree": 3, "disagree": 0, "too_close_to_tell": 4}, "on_each_pair's_order": {"agree": 19, "disagree": 0, "too_close_to_tell": 2}, "mean_difference": -0.00571, "mean_absolute_difference_as_percent_of_the_mean_size": 6.9, "mean_absolute_difference_in_changes_between_members_as_percent_of_their_mean_size": 7.1}}}, {"quantity": "the Ga 2p shift of the nearest metal to an H on metal at charge 0, with the hole, in eV", "methods_and_checks": ["Plane-wave PAW DFT in VASP 6.6.1, with the potentials In_d, Ga_d_GW, Zn, O and H, at 450 eV, in a periodic amorphous cell of about 72 metal atoms, made self-consistent at the one k-point (¼, ¼, ¼). Each run begins with a rough one in PBEsol, which in a charged cell gives a BRMIX warning, as it starts from neutral atoms. Every run is a single point at a structure that r²SCAN relaxed in our DFT code, in a cell that a learned potential had quenched. A defect's structure is a minimum from a search about one site. It needn't be the lowest there, nor its charge the stable one. The cell has one defect for about 100 O, and a uniform background cancels any charge. Its O are matched to the perfect film's by the least movement, which also names any vacant site, and a distance from the defect is from the nearest of that site and its H. r²SCAN and LAK are meta-GGAs, and HSE06 is a screened hybrid. A shift is a core electron's binding energy, as XPS sees it, less its element's mean in the perfect cell. An initial-state shift has no hole, and is that of the depth of r²SCAN's 1s level, for the metals too. A shift with the hole comes from the cost in total energy of taking an electron from one atom's O 1s, In 3d, Ga 2p or Zn 2p shell and out of the cell, while the valence electrons relax, without spin, and the atoms and the other core electrons are held. That cost less the 1s level's depth is set against its mean over eight O, or two atoms of that metal, drawn at random from the perfect cell, and the difference is added to the initial-state shift. A defect's cell is aligned with the perfect one on the levels of the half of the atoms that lie furthest from the defect. The atoms described are any hydroxyl's O, the nearest metal to any H on metal and, where electrons are trapped, the nearby metal or pair of metals whose spheres gain most s electrons in r²SCAN. Beside an H, those must also match the metals that hold the electrons in our DFT code. If that leaves no O or no metal, the most changed one is added, which is that within 4 Å whose 1s level the defect moves most, up or down. In, Ga and Zn count as bonded to O within 2.65, 2.35 and 2.5 Å, and to H within 2.45, 2.2 and 2.25, and H to O within 1.3. An initial-state shift can have the wrong sign beside a defect: in our first 450 or so defects, r²SCAN's hole added 0.4 to 1.0 eV at a hydroxyl, and took 0.3 to 1.0 eV from a metal with trapped electrons, 0.2 ± 0.1 from a hydride's metal and 0.1 ± 0.2 from an O beside a vacancy. Beside a charged defect that was alone, with no free carriers, the shifts would be roughly 0.2 eV higher for each positive charge and lower for each negative one, which can be 100% of them, and that isn't added. The few drawn atoms leave the zero of the shifts with a hole unsure by about 0.04 eV, or 8% of a shift of 0.5 eV. In five defects' cells, a cutoff of 600 eV or four k-points moved r²SCAN's shifts by at most 0.01 eV, or 2% of their mean size. Between gases, such shifts were within about 5% of those of PySCF with all electrons, though each metal had only two or three gases. No larger cell was tried, and no second code has repeated a film. Against hydroxyls' measured O 1s shifts in eight crystalline hydroxides and oxyhydroxides, r²SCAN's were 14% (0.16 eV) off on average, mostly too small, which passes our bar of 25%. LAK's and HSE06's were 12% off. In amorphous InGaZnO₄, ZnGa₂O₄ and ZnAl₂O₄, seven separations of O 1s from a metal's line, less the same in that metal's own oxide, were 92% (0.23 eV) off in r²SCAN, which misses that bar, though the sources themselves scatter by 0.1 to 0.3 eV. The shifts of metal–metal bonds in GaSe and InSe had the right sign and were 33% too small, but are too few for a test. No shift at a vacancy or a hydride was checked."], "members": [{"member": "cell 3, site 136, Ga 50 (4 O and 1 H)", "r²SCAN": -0.15, "LAK": -0.15, "HSE06": -0.16}, {"member": "cell 7, site 113, Ga 48 (3 O and 1 H)", "note": "Its form leaves a lasting rearrangement of the film.", "r²SCAN": 0.4, "LAK": 0.4, "HSE06": 0.44}, {"member": "cell 8, site 148, Ga 50 (4 O and 1 H)", "r²SCAN": -0.09, "LAK": -0.07, "HSE06": -0.12}], "agreement": {"margin": 0.05, "all methods": {"on_each_member's_sign": {"agree": 3, "disagree": 0}, "on_each_pair's_order": {"agree": 2, "disagree": 0, "too_close_to_tell": 1}}, "LAK against r²SCAN": {"on_each_member's_sign": {"agree": 3, "disagree": 0}, "on_each_pair's_order": {"agree": 3, "disagree": 0}, "mean_difference": 0.00667, "mean_absolute_difference_as_percent_of_the_mean_size": 3.1, "mean_absolute_difference_in_changes_between_members_as_percent_of_their_mean_size": 3.6}, "HSE06 against r²SCAN": {"on_each_member's_sign": {"agree": 3, "disagree": 0}, "on_each_pair's_order": {"agree": 2, "disagree": 0, "too_close_to_tell": 1}, "mean_difference": 0.0, "mean_absolute_difference_as_percent_of_the_mean_size": 12.5, "mean_absolute_difference_in_changes_between_members_as_percent_of_their_mean_size": 12.7}}}, {"quantity": "the Ga 2p shift of the nearest metal to an H on metal at charge +2, with the hole, in eV", "methods_and_checks": ["Plane-wave PAW DFT in VASP 6.6.1, with the potentials In_d, Ga_d_GW, Zn, O and H, at 450 eV, in a periodic amorphous cell of about 72 metal atoms, made self-consistent at the one k-point (¼, ¼, ¼). Each run begins with a rough one in PBEsol, which in a charged cell gives a BRMIX warning, as it starts from neutral atoms. Every run is a single point at a structure that r²SCAN relaxed in our DFT code, in a cell that a learned potential had quenched. A defect's structure is a minimum from a search about one site. It needn't be the lowest there, nor its charge the stable one. The cell has one defect for about 100 O, and a uniform background cancels any charge. Its O are matched to the perfect film's by the least movement, which also names any vacant site, and a distance from the defect is from the nearest of that site and its H. r²SCAN and LAK are meta-GGAs, and HSE06 is a screened hybrid. A shift is a core electron's binding energy, as XPS sees it, less its element's mean in the perfect cell. An initial-state shift has no hole, and is that of the depth of r²SCAN's 1s level, for the metals too. A shift with the hole comes from the cost in total energy of taking an electron from one atom's O 1s, In 3d, Ga 2p or Zn 2p shell and out of the cell, while the valence electrons relax, without spin, and the atoms and the other core electrons are held. That cost less the 1s level's depth is set against its mean over eight O, or two atoms of that metal, drawn at random from the perfect cell, and the difference is added to the initial-state shift. A defect's cell is aligned with the perfect one on the levels of the half of the atoms that lie furthest from the defect. The atoms described are any hydroxyl's O, the nearest metal to any H on metal and, where electrons are trapped, the nearby metal or pair of metals whose spheres gain most s electrons in r²SCAN. Beside an H, those must also match the metals that hold the electrons in our DFT code. If that leaves no O or no metal, the most changed one is added, which is that within 4 Å whose 1s level the defect moves most, up or down. In, Ga and Zn count as bonded to O within 2.65, 2.35 and 2.5 Å, and to H within 2.45, 2.2 and 2.25, and H to O within 1.3. An initial-state shift can have the wrong sign beside a defect: in our first 450 or so defects, r²SCAN's hole added 0.4 to 1.0 eV at a hydroxyl, and took 0.3 to 1.0 eV from a metal with trapped electrons, 0.2 ± 0.1 from a hydride's metal and 0.1 ± 0.2 from an O beside a vacancy. Beside a charged defect that was alone, with no free carriers, the shifts would be roughly 0.2 eV higher for each positive charge and lower for each negative one, which can be 100% of them, and that isn't added. The few drawn atoms leave the zero of the shifts with a hole unsure by about 0.04 eV, or 8% of a shift of 0.5 eV. In five defects' cells, a cutoff of 600 eV or four k-points moved r²SCAN's shifts by at most 0.01 eV, or 2% of their mean size. Between gases, such shifts were within about 5% of those of PySCF with all electrons, though each metal had only two or three gases. No larger cell was tried, and no second code has repeated a film. Against hydroxyls' measured O 1s shifts in eight crystalline hydroxides and oxyhydroxides, r²SCAN's were 14% (0.16 eV) off on average, mostly too small, which passes our bar of 25%. LAK's and HSE06's were 12% off. In amorphous InGaZnO₄, ZnGa₂O₄ and ZnAl₂O₄, seven separations of O 1s from a metal's line, less the same in that metal's own oxide, were 92% (0.23 eV) off in r²SCAN, which misses that bar, though the sources themselves scatter by 0.1 to 0.3 eV. The shifts of metal–metal bonds in GaSe and InSe had the right sign and were 33% too small, but are too few for a test. No shift at a vacancy or a hydride was checked."], "members": [{"member": "cell 3, site 136, Ga 50 (4 O and 1 H)", "r²SCAN": 0.15, "LAK": 0.16, "HSE06": 0.16}, {"member": "cell 7, site 113, Ga 48 (3 O and 1 H)", "note": "Its form leaves a lasting rearrangement of the film.", "r²SCAN": 0.67, "LAK": 0.68, "HSE06": 0.71}, {"member": "cell 8, site 148, Ga 50 (4 O and 1 H)", "r²SCAN": -0.28, "LAK": -0.27, "HSE06": -0.33}], "agreement": {"margin": 0.05, "all methods": {"on_each_member's_sign": {"agree": 3, "disagree": 0}, "on_each_pair's_order": {"agree": 3, "disagree": 0}}, "LAK against r²SCAN": {"on_each_member's_sign": {"agree": 3, "disagree": 0}, "on_each_pair's_order": {"agree": 3, "disagree": 0}, "mean_difference": 0.01, "mean_absolute_difference_as_percent_of_the_mean_size": 2.7, "mean_absolute_difference_in_changes_between_members_as_percent_of_their_mean_size": 0.0}, "HSE06 against r²SCAN": {"on_each_member's_sign": {"agree": 3, "disagree": 0}, "on_each_pair's_order": {"agree": 3, "disagree": 0}, "mean_difference": 0.0, "mean_absolute_difference_as_percent_of_the_mean_size": 9.1, "mean_absolute_difference_in_changes_between_members_as_percent_of_their_mean_size": 9.5}}}]}